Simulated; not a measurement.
{"formula": "La4RuPd3", "space_group": "Pmm2", "property": "electric field gradients and quadrupole couplings", "method": {"name": "r²SCAN", "program": "our DFT code", "known_error": "In our tests on 74 crystals, 83 quadrupole couplings of various elements lay typically 10% from the measured ones, and within 25% four times in five, though small ones can be far off."}, "notes": ["The gradients are for atoms at rest. Vzz is the tensor's principal value of largest size. A coupling is the size of eQVzz/h, for the isotope's tabulated quadrupole moment Q (Stone, IAEA, INDC(NDS)-0833, 2021). A site's number counts its element's sites in the structure's order."], "caution": "Some of these results are doubtful; see the notes after them.", "structure": {"cell": {"a": 3.958, "b": 4.666, "c": 10.813}, "sites": [["La", "1a", 0, 0, 0], ["La", "1b", 0, 0.5, 0.2908], ["La", "1c", 0.5, 0, 0.5337], ["La", "1d", 0.5, 0.5, 0.7977], ["Ru", "1a", 0, 0, 0.7723], ["Pd", "1b", 0, 0.5, 0.5744], ["Pd", "1c", 0.5, 0, 0.2442], ["Pd", "1d", 0.5, 0.5, 0.0791]], "relaxed_in": "r²SCAN", "starting_structure": "a calculated one from the Alexandria database"}, "values": {"sites": {"La1": {"Vzz_1e21_V_per_m2": 18.8, "asymmetry": 0.09, "Vzz_axis": "along c (towards a neighbouring Ru)", "isotope": "139La", "quadrupole_coupling_size_MHz": 93.7, "highest_NQR_line_MHz": 20.1}, "La2": {"Vzz_1e21_V_per_m2": 2.65, "asymmetry": 0.42, "Vzz_axis": "along a", "isotope": "139La", "quadrupole_coupling_size_MHz": 13.2, "highest_NQR_line_MHz": 2.77}, "La3": {"Vzz_1e21_V_per_m2": 1.31, "asymmetry": 0.75, "Vzz_axis": "along a", "isotope": "139La", "quadrupole_coupling_size_MHz": 6.5, "highest_NQR_line_MHz": 1.31}, "La4": {"Vzz_1e21_V_per_m2": 4.84, "asymmetry": 0.55, "Vzz_axis": "along c (towards a neighbouring Pd)", "isotope": "139La", "quadrupole_coupling_size_MHz": 24.1, "highest_NQR_line_MHz": 5.01}, "Ru": {"Vzz_1e21_V_per_m2": 6.59, "asymmetry": 0.93, "isotope": "101Ru", "quadrupole_coupling_size_MHz": 73.3, "highest_NQR_line_MHz": 19.6}, "Pd1": {"Vzz_1e21_V_per_m2": 5.7, "asymmetry": 0.38, "isotope": "105Pd", "quadrupole_coupling_size_MHz": 91.0, "highest_NQR_line_MHz": 26.6}, "Pd2": {"Vzz_1e21_V_per_m2": 5.08, "asymmetry": 0.05, "isotope": "105Pd", "quadrupole_coupling_size_MHz": 81.1, "highest_NQR_line_MHz": 24.3}, "Pd3": {"Vzz_1e21_V_per_m2": -9.19, "asymmetry": 0.01, "isotope": "105Pd", "quadrupole_coupling_size_MHz": 147, "highest_NQR_line_MHz": 44.0}}}, "ground_state": {"method": "r²SCAN", "program": "our DFT code", "energy_above_hull_meV_per_atom": 2, "magnetic_order": "none"}, "notes_on_the_results": {"notes": ["The gradient at Pd1, Pd2 and Pd3 is what is left of large parts that cancel. In our repeats of gradients over 0.3 × 10²¹ V/m² that passed our other checks, our DFT code's and VASP's sizes differed by over a quarter at 3 of 36 sites of Pd and 12 of 55 of Pt.", "At Ru, Pd1, Pd2 and Pd3, a coarser mesh of k-points may change the gradient by up to a quarter, or by 0.04 × 10²¹ V/m² where it is small.", "Where the asymmetry is near 1, Vzz's sign and axis say little."]}, "run_times": {"this_property": ["Our DFT code, r²SCAN single point with electric field gradients, 2 runs (8 atoms): 27 s (960 k-points) and 38 s (1,950 k-points) on 16 vCPUs (AMD EPYC)."]}}